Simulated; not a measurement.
{"formula": "Ca2Ga2O5", "space_group": "Ima2", "property": "lattice thermal conductivity", "of": {"temperature_K": 300}, "method": {"name": "the phonons' Boltzmann equation with three-phonon, four-phonon and isotope scattering, and wave-like tunnelling between branches, on forces from r²SCAN", "program": "The DFT code, phono3py 4.13 and FourPhonon 1.3, with our own scripts for the force constants", "known_error": "In our test of r²SCAN near 300 K on 44 crystals that are bonded in three dimensions, it lay typically 13% above single crystals' measured values and 50% above polycrystals', and one in ten was off by a factor of 2."}, "notes": ["The crystal is taken as perfectly ordered, and any mixing of its elements on one kind of site, as in a solid solution, would usually lower the conductivity, and greatly if their masses differ widely.", "The conductivity is a mean over directions, for the perfect lattice as it is at 0 K, whether or not that survives to this temperature.", "The force constants were fitted to the forces in 78 randomly displaced supercells, with Born charges found by perturbation theory with r²SCAN.", "The strongest bonds set the cubic forces' share, which says little of a loosely held atom.", "The carriers' medians are weighted by the heat that each mode carries, and that of the free path needn't be the product of the other two. These medians follow whichever modes still carry the heat, so more scattering can raise them.", "Branches are counted from the lowest at each wavevector.", "The phonons' mesh has 378 wavevectors, and a listed mode's share of the heat is that of all its equivalent wavevectors together. The modes nearest Γ also stand for the longer waves that the mesh misses, so their shares, and those of the lowest frequencies, depend on the mesh.", "Tunnelling between branches is in the conductivity, and is left out of the shares of the heat and of the medians. Tunnelling isn't calculated again for any figure in grains, with one isotope or without four-phonon scattering.", "The grains' walls are taken to scatter every phonon.", "Wavevectors q are in the reciprocal axes of the conventional cell.", "The remaining notes are on the crystal's structure and ground state.", "The gap in r²SCAN is typically 20 to 30% too narrow, by our tests."], "values": {"conductivity_W_per_m_K": 3.8, "conductivity_by_axis_W_per_m_K": {"a": 3.8, "b": 3.7, "c": 3.8}, "isotopically_pure_conductivity_W_per_m_K": 3.8, "conductivity_in_100_nm_grains_W_per_m_K": 2.8, "lattice_thermal_diffusivity_mm2_per_s": 1.4, "isochoric_heat_capacity_MJ_per_m3_K": 2.71, "heat_carriers": {"median_free_path_nm": 33, "median_speed_km_per_s": 3.7, "median_lifetime_ps": 6.8, "percent_of_heat_capacity_that_carries_half_the_heat": 0.36}, "frequency_below_which_heat_is_carried_cm-1": {"50%": 63, "90%": 254}, "percent_of_heat_by_frequency_cm-1": {"0 to 50": 36, "50 to 100": 40, "100 to 150": 7, "150 to 200": 4, "200 to 250": 3, "250 to 300": 2, "300 to 350": 2, "350 to 400": 1, "400 to 450": 1, "over 450": 5}, "percent_of_heat_by_branch": {"1": 21, "2": 35, "3": 22, "4": 1, "5": 1, "6": 1, "7 to 54": 18}, "modes_that_carry_the_most_heat": [{"branch": 2, "at": "q = (1/3, 1/7, 1/9)", "equivalent_wavevectors": 8, "frequency_cm-1": 54, "speed_km_per_s": 3.9, "lifetime_ps": 14, "percent_of_heat": 4.2}, {"branch": 2, "at": "q = (0, 0, 1/9)", "equivalent_wavevectors": 2, "frequency_cm-1": 27, "speed_km_per_s": 3.8, "lifetime_ps": 52, "percent_of_heat": 3.9}, {"branch": 2, "at": "q = (1/3, 0, 0)", "equivalent_wavevectors": 2, "frequency_cm-1": 34, "speed_km_per_s": 4.3, "lifetime_ps": 33, "percent_of_heat": 3.7}, {"branch": 3, "at": "q = (0, 1/7, 0)", "equivalent_wavevectors": 2, "frequency_cm-1": 61, "speed_km_per_s": 6.5, "lifetime_ps": 12, "percent_of_heat": 3.5}, {"branch": 1, "at": "q = (1/3, 0, 0)", "equivalent_wavevectors": 2, "frequency_cm-1": 31, "speed_km_per_s": 4.0, "lifetime_ps": 36, "percent_of_heat": 3.4}, {"branch": 2, "at": "q = (0, 1/7, 1/9)", "equivalent_wavevectors": 4, "frequency_cm-1": 45, "speed_km_per_s": 3.9, "lifetime_ps": 20, "percent_of_heat": 3.3}, {"branch": 2, "at": "q = (0, 1/7, 0)", "equivalent_wavevectors": 2, "frequency_cm-1": 36, "speed_km_per_s": 4.1, "lifetime_ps": 28, "percent_of_heat": 3.2}, {"branch": 1, "at": "q = (0, 1/7, 1/9)", "equivalent_wavevectors": 4, "frequency_cm-1": 44, "speed_km_per_s": 3.9, "lifetime_ps": 18, "percent_of_heat": 2.9}], "heat_capacity_weighted_anharmonic_linewidth_percent_of_frequency": 3.7, "cubic_forces_at_classical_thermal_displacements_percent_of_harmonic": 17, "four_phonon_percent_of_heat_carrying_phonons_scattering": 8, "tunnelling_percent_of_conductivity": 20}, "structure": {"cell": {"a": 14.581, "b": 5.57, "c": 5.351}, "sites": [["Ca", "8c", 0.1071, 0.0276, 0], ["Ga", "4a", 0, 0, 0.4884], ["Ga", "4b", 0.25, 0.5706, 0.0354], ["O", "4b", 0.25, 0.6238, 0.3855], ["O", "8c", 0.0142, 0.7458, 0.2401], ["O", "8c", 0.1411, 0.0702, 0.4581]], "relaxed_in": "r²SCAN", "starting_structure": "a calculated one from the Materials Project"}, "ground_state": {"method": "r²SCAN", "program": "dft", "energy_above_hull_meV_per_atom": 9, "magnetic_order": "none"}, "notes_on_the_results": {"notes": ["The conductivity would be 8% higher without four-phonon scattering, and unchanged in the relaxation-time approximation.", "Our own correction for the longest sound waves, which phono3py's mesh samples poorly, gives 16% of the conductivity.", "A separate calculation of its harmonic spectrum, by frozen waves, found no imaginary mode at its own wavevectors."]}, "run_times": {"this_property": ["Drawing of randomly displaced supercells: 2 s on 4 vCPUs (AMD EPYC).", "r²SCAN single point, 74 runs: from 7 s (54 atoms, 2×2×2 k-mesh) to 45 s (90 atoms, 12 k-points) on 16 vCPUs, summing to 19 min.", "r²SCAN single point, 8 runs (4 k-points): from 19 s to 51 s (both of those: 72 atoms) on 4 vCPUs (AMD EPYC), summing to 5.0 min.", "r²SCAN DFPT permittivity and Born charges with their ground state (18 atoms, 48 k-points, 576-point k-mesh for the field's response in a reduced basis): 5.5 min on 16 vCPUs (Intel Xeon).", "phono3py and FourPhonon, phonon Boltzmann transport with three-phonon scattering and randomly sampled four-phonon processes, after a fit of force constants to given forces (18 atoms, 378 three-phonon q-points): 3.5 min on 16 vCPUs (Intel Xeon).", "Together these used 7.9 vCPU-hours."]}}